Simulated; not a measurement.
{"formula": "LiGeN", "space_group": "P6_3mc", "property": "relaxed structure and formation energy", "method": {"name": "r²SCAN+rVV10", "program": "dft", "known_error": "On layered crystals in our tests, it missed measured formation enthalpies by 0.08 eV per atom and volumes by 1.9% on average. Its competing phases and elements may have used any of our builds. Put on one zero, their energies agreed within 0.13 meV per atom in nine of ten, but about one magnetic run in fifty ended in another state."}, "notes": ["A learned potential took the relaxation's first steps, and DFT finished it. No distortion of lower symmetry was looked for, except any that an order of spins or orbitals brings, so the crystal may be unstable against one.", "The hull is built from a list of measured and predicted phases of these elements, in the same method. Most of those were relaxed by a learned potential and then loosely by DFT, which in a few left the potential's cell as it was.", "The formation energy is relative to bcc Li, diamond Ge and N₂ molecules.", "The relaxed crystal is itself among the listed phases, one from the Materials Project.", "The gap in r²SCAN+rVV10 is typically 20 to 30% too narrow, by our tests."], "structure": {"cell": {"a": 2.98, "c": 9.299}, "sites": [["Li", "2b", "1/3", "2/3", 0], ["Ge", "2a", 0, 0, 0.2456], ["N", "2b", "1/3", "2/3", 0.6412]], "relaxed_in": "r²SCAN+rVV10", "before_relaxation": {"source": "a calculated one from the Materials Project", "space_group": "P6_3mc", "cell": {"a": 3.012, "c": 9.419}, "sites": [["Li", "2b", "1/3", "2/3", 0], ["Ge", "2a", 0, 0, 0.2454], ["N", "2b", "1/3", "2/3", 0.6402]]}}, "values": {"formation_energy_eV_per_atom": -0.41, "energy_above_hull_meV_per_atom": 99, "cohesive_energy_eV_per_atom": 3.9, "band_gap_eV": 1.81, "gap_is_direct": false, "least_direct_gap_eV": 2.8, "density_g_per_cm3": 4.35, "volume_Å3_per_atom": 11.92, "magnetic_order": "none", "dimensions_of_bonding": 2, "is_polar": true, "nearest_neighbours_Å": {"Ge–N": 1.98, "Li–N": 2.16}, "neighbours": {"Li": "3 N at 2.16 Å [LiN₃, with angles of 87°]", "Ge": "3 N at 1.98 Å [GeN₃ trigonal pyramid]", "N": "3 Ge at 1.98 Å and 3 Li at 2.16 Å [NGe₃Li₃ octahedron, angles 87 to 98°]"}, "shortest_distances_of_other_pairs_Å": {"Li–Ge": 2.86, "Li–Li": 2.98, "Ge–Ge": 2.98}, "lowest_mixture_of_other_formulas": [{"formula": "Li2GeN2", "space_group": "I-42d", "share_of_atoms": 0.833, "formation_energy_eV_per_atom": -0.611, "structure_is_from": "our own calculations"}, {"formula": "Ge", "share_of_atoms": 0.167}], "energy_above_that_mixture_meV_per_atom": 99}, "notes_on_the_results": {"notes": ["Through its 3 N, Li shares edges with 3 Ge, and corners with 6 Li (Li–N–Li 87°) and 3 Ge. Through its 3 N, Ge shares edges with 3 Li, and corners with 3 Li and 6 Ge (Ge–N–Ge 98°).", "The strongest bonds, judged by their lengths, form layers, and the shortest contact between those is Li–Ge at 2.93 Å.", "Another structure of this formula, one from the Materials Project in space group Pnma, lies 9 meV per atom above the crystal.", "No moments survive from a start with parallel spins.", "The band gap is indirect, from a point near k = (0.15, 0.15, 0) to M. The least direct gap lies at a point near k = (0.36, 0.29, 0). Here k is in the reciprocal axes of the conventional cell."]}, "run_times": {"relaxation_and_ground_state": ["The learned potential PET-MAD, first guess at the structure, which DFT may not use (6 atoms): 14 s on 4 vCPUs (AMD EPYC).", "r²SCAN+rVV10 single point, 2 runs (6 atoms): 9 s (192 k-points, spin-polarised) and 13 s (588 k-points) on 4 vCPUs (Intel Xeon).", "r²SCAN+rVV10 relaxation (6 atoms, 192 k-points, 7 steps): 10 s on 4 vCPUs (Intel Xeon).", "r²SCAN+rVV10 single point with band energies, 3 runs (6 atoms, 192 k-points): from 6 s (bands at 10 k-points) to 11 s (bands at 92 k-points) on 4 vCPUs (Intel Xeon), summing to 25 s.", "Together these used 4.7 vCPU-minutes."]}}